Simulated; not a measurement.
{"formula": "Sr2Au15Sb2", "space_group": "R-3m", "property": "electric field gradients and quadrupole couplings", "method": {"name": "r²SCAN", "program": "dft", "known_error": "These runs use's own PAW data, which differ from the ground state's."}, "notes": ["The gradients are for atoms at rest. Vzz is the tensor's principal value of largest size. A coupling is the size of eQVzz/h, for the isotope's tabulated quadrupole moment Q (Stone, IAEA, INDC(NDS)-0833, 2021). A site's number counts its element's sites in the structure's order.", "Spin–orbit coupling is left out, which can move the gradients at and beside Au and Sb. In our tests it moved some heavy elements' by next to nothing, and Bi's in Bi₂Se₃ by over half."], "caution": "Some of these results are doubtful; see the notes after them.", "structure": {"cell": {"a": 9.901, "c": 13.902}, "sites": [["Sr", "6c", 0, 0, 0.3513], ["Au", "9d", 0.5, 0, 0.5], ["Au", "18f", 0.3343, 0, 0], ["Au", "18h", 0.1628, 0.8372, 0.4996], ["Sb", "6c", 0, 0, 0.1032]], "relaxed_in": "r²SCAN", "starting_structure": "a calculated one from the Alexandria database"}, "values": {"sites": {"Sr": {"Vzz_1e21_V_per_m2": 4.25, "asymmetry": 0.0, "isotope": "87Sr", "quadrupole_coupling_size_MHz": 31.3, "highest_NQR_line_MHz": 5.22}, "Au1": {"Vzz_1e21_V_per_m2": -14.5, "asymmetry": 0.54, "Vzz_axis": "at right angles to c", "isotope": "197Au", "quadrupole_coupling_size_MHz": 192, "highest_NQR_line_MHz": 100}, "Au2": {"Vzz_1e21_V_per_m2": -23.3, "asymmetry": 0.31, "Vzz_axis": "along c", "isotope": "197Au", "quadrupole_coupling_size_MHz": 308, "highest_NQR_line_MHz": 156}, "Au3": {"Vzz_1e21_V_per_m2": -17.8, "asymmetry": 0.77, "Vzz_axis": "at right angles to c", "isotope": "197Au", "quadrupole_coupling_size_MHz": 235, "highest_NQR_line_MHz": 129}, "Sb": {"Vzz_1e21_V_per_m2": -4.79, "asymmetry": 0.0, "isotope": "121Sb", "quadrupole_coupling_size_MHz": 62.9, "highest_NQR_line_MHz": 18.9}}}, "ground_state": {"method": "r²SCAN", "program": "dft", "energy_above_hull_meV_per_atom": 39, "magnetic_order": "none"}, "notes_on_the_results": {"notes": ["By Löwdin's projections in the DFT code, Au1's d orbitals hold 9.72 electrons, and dxy + dx²−y² − (dxz + dyz)/2 − dz² is −0.01, with z along the axis of Vzz; Au2's d orbitals hold 9.77 electrons, and dxy + dx²−y² − (dxz + dyz)/2 − dz² is +0.04, with z along the axis of Vzz; Au3's d orbitals hold 9.72 electrons, and dxy + dx²−y² − (dxz + dyz)/2 − dz² is +0.01, with z along the axis of Vzz. These counts move charge from anions to cations, so they compare only between sites with like neighbours, and to about 0.03 electron. A positive imbalance makes Vzz more positive, but uneven p orbitals, which aren't counted, often outweigh it.", "The gradient at Au1, Au2 and Au3 is less sure than the known error says. Those of linear gold(I) were 11 to 38% too small, and those of square-planar gold(III) up to 1.9 mm/s off, most of all where the measured one is near zero.", "At Sr and Sb, a coarser mesh of k-points may change the gradient by up to a quarter, or by 0.04 × 10²¹ V/m² where it is small."]}, "run_times": {"this_property": ["r²SCAN single point with electric field gradients (19 atoms, 9×9×9 k-mesh): 41 s on 16 vCPUs (Intel Xeon).", "r²SCAN single point with electric field gradients on a coarser k-mesh as a check (19 atoms, 256 k-points): 77 s on 4 vCPUs (Intel Xeon).", "r²SCAN single point (19 atoms, 256 k-points): 13 s on 16 vCPUs (AMD EPYC).", "Together these used 20 vCPU-minutes."]}}